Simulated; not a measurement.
{"formula": "BiMnVO5", "space_group": "P-1", "property": "magnetic ground state among collinear orders", "method": {"name": "r²SCAN+U (U = 1.7 eV on Mn and 1 eV on V)", "program": "dft", "known_error": "On oxides and halides with a U in our tests, it told rightly whether a magnet has a net moment or is an antiferromagnet in 158 of 184, missed measured ordered moments by 0.3 μB on average, and gave an order to 10 of 11 that really have none."}, "notes": ["The moments are spins alone, and a site's is that within a sphere whose radius is about 0.4 of its atom's shortest bond.", "A label such as O3 counts that element's sites, in the structure's order.", "The values with spin–orbit coupling rest on a further run, with no atom moved and the spins started along c. All the others leave it out.", "In our tests on oxides, the gap in r²SCAN with a U missed measured ones by 0.5 eV on average, and was about as often too wide as too narrow."], "caution": "Some of these results are doubtful; see the notes after them.", "values": {"magnetic_order": "antiferromagnetic", "kind_of_order_is_decided_in_this_method": true, "net_moment_μB_per_formula_unit": 0.0, "site_moments_μB": {"Mn": [4.17, -4.17], "O3": [0.03, -0.03]}, "with_spin_orbit": {"sizes_of_spin_moments_μB": {"Mn": 4.16}}, "without_it_on_the_same_k_points": {"sizes_of_spin_moments_μB": {"Mn": 4.17}}, "list_of_orders": [{"order": "the ground state's order (spins opposed in none of the Mn–Mn pairs at 3.41 Å, all at 4.84 Å, none at 4.92 Å and all at 5.15 Å)", "energy_meV_per_magnetic_atom": -1.2}, {"order": "spins opposed in none of the Mn–Mn pairs at 3.41 Å, none at 4.84 Å, all at 4.92 Å and all at 5.15 Å", "energy_meV_per_magnetic_atom": -1.2}, {"order": "spins opposed in none of the Mn–Mn pairs at 3.41 Å, all at 4.84 Å, all at 4.92 Å and none at 5.15 Å", "energy_meV_per_magnetic_atom": -0.9}, {"order": "spins opposed in none of the Mn–Mn pairs at 3.41 Å, all at 4.84 Å, none at 4.92 Å and none at 5.15 Å", "energy_meV_per_magnetic_atom": -0.5}, {"order": "parallel spins", "energy_meV_per_magnetic_atom": 0}, {"order": "spins opposed in all of the Mn–Mn pairs at 3.41 Å, all at 4.84 Å, all at 4.92 Å and none at 5.15 Å", "energy_meV_per_magnetic_atom": 1.0}]}, "structure": {"cell": {"a": 5.369, "b": 6.926, "c": 7.004, "alpha": 109.94, "beta": 107.82, "gamma": 96.52}, "sites": [["Bi", "2i", 0.0984, 0.2583, 0.0351], ["Mn", "2i", 0.3274, 0.8683, 0.7253], ["V", "2i", 0.3413, 0.3196, 0.6152], ["O", "2i", 0.0918, 0.2828, 0.3713], ["O", "2i", 0.2231, 0.1603, 0.7291], ["O", "2i", 0.2636, 0.9995, 0.0503], ["O", "2i", 0.3814, 0.7437, 0.4252], ["O", "2i", 0.4314, 0.5851, 0.7894]], "relaxed_in": "r²SCAN+U (U = 1.7 eV on Mn and 1 eV on V)", "starting_structure": "a calculated one from the Materials Project"}, "measured": ["The measured magnetic order is antiferromagnetic, by magnetic susceptibility and heat capacity, at low temperature (quoted by Rahnamaye Aliabad et al., Scientific Reports, 2023).", "A real order can be non-collinear, or repeat over a longer distance than any of the few arrangements that are calculated."], "ground_state": {"method": "r²SCAN+U", "program": "dft", "energy_above_hull_meV_per_atom": 0}, "notes_on_the_results": {"notes": ["By their coarse meshes of k-points, the list's energies can be several meV off.", "Spins are parallel out to 3.41 Å, and opposed in all of the Mn–Mn pairs at 4.84 Å and in none at 4.92 Å. The spins form alternating (1 1 −1) layers, 4.0 Å apart.", "This is the lowest state found from 16 collinear starts. The list's distances and energies, per Mn, are from rougher runs with fewer k-points, on the structure relaxed from parallel spins. With the full k-points, and relaxed only where that promised a gain, this state lies 1.2 meV per Mn below parallel spins. The list leaves out further states, from −0.3 up."]}}